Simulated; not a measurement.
{"formula": "Ag2CoV2Se6", "space_group": "C2/m", "property": "Bader charges", "method": {"name": "r²SCAN, with Bader's analysis of the density", "program": "our DFT code", "known_error": "In our tests on over 100 crystals, our DFT code's and VASP's mean charges of an element differed by 0.01 e in the median, and by about 0.3 e at most, in perchlorates, where our DFT code's match a calculation with all the electrons."}, "notes": ["Sites are numbered by element in the order of the structure's list, and are given only where an element's atoms differ by 0.05 e or more.", "A Bader charge is not an oxidation state: in a salt it's usually smaller, and in an alloy it also counts how the atoms share the space.", "Our own script averages the atoms' charges, and gives any maximum of the density on a bond between two like atoms of a non-metal or metalloid to those atoms.", "Electrons between the atoms, as in an electride, count as an atom's unless the density has a maximum there.", "The remaining notes are on the crystal's structure and ground state.", "r²SCAN can give a metal moments that are too large, or that the real one lacks, and can choose the wrong order."], "caution": "The crystal's structure or ground state is in some doubt; see the notes after the results.", "values": {"mean_charges_e": {"Ag": 0.3, "Co": 0.6, "V": 1.4, "Se": -0.67}, "charges_of_unlike_sites_e": {"Se1": -0.67, "Se2": -0.72, "Se3": -0.65, "Se4": -0.65}, "mean_basin_volumes_Å3": {"Ag": 27.6, "Co": 10.4, "V": 10.1, "Se": 26.5}}, "structure": {"cell": {"a": 6.135, "b": 10.599, "c": 15.233, "beta": 81.17}, "sites": [["Ag", "4g", 0, 0.1467, 0], ["Ag", "4h", 0, 0.1434, 0.5], ["Co", "4i", 0.0333, 0, 0.248], ["V", "8j", 0.0047, 0.3593, 0.7535], ["Se", "4i", 0.3316, 0, 0.6551], ["Se", "4i", 0.3717, 0, 0.1388], ["Se", "8j", 0.113, 0.1618, 0.8365], ["Se", "8j", 0.1317, 0.1694, 0.3381]], "relaxed_in": "r²SCAN", "starting_structure": "a calculated one from the Alexandria database"}, "ground_state": {"method": "r²SCAN", "program": "our DFT code", "energy_above_hull_meV_per_atom": 58, "magnetic_order": "ferromagnetic", "kind_of_order_is_decided_in_this_method": false}, "notes_on_the_results": {"notes": ["The remaining notes are on the crystal's structure and ground state.", "The crystal's relaxation began in space group C2/m with 11 atoms in the primitive cell, and didn't keep that symmetry.", "The magnetic order is undecided, since an order that lay near or below parallel spins in rougher runs has no final run on this structure.", "The ground state's bands, in r²SCAN, touch or overlap only slightly, and that functional can close a real gap."]}, "run_times": {"this_property": ["Our DFT code, r²SCAN single point with Bader charges (44 atoms, 96 k-points, spin-polarised): 12 min on 16 vCPUs (Intel Xeon)."]}}